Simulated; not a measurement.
{"reaction": "[Hf(OH)₂(H₂O)₆]²⁺ + C₆H₆O₃ ⇌ [Hf(C₆H₅O₃)(OH)(H₂O)₄]²⁺ + 3 H₂O", "what": "Exchange of hydroxide, oxide or water for C₆H₆O₃, to give Hf(IV) with 1 × maltolate, at a net charge of +2", "ligand": {"name": "maltolate", "as_a_neutral_molecule": "C₆H₆O₃", "SMILES_without_its_movable_protons,_and_with_its_donors_numbered": "Cc1occc(=[O:1])c1[O-:2]"}, "about": "An equilibrium in water at 25 °C and infinite dilution, of the sort that decides what wet etches, cleans and polishes dissolve and keep in solution. A complex here has one central atom, and is given in its lowest form found, with whatever number of bound waters that has. Ions and ligands are crossed to fill series, so many of these species would really precipitate, polymerise or react further, or form too slowly to be seen, and none of that is considered.", "series": ["Exchange of hydroxide, oxide or water for C₆H₆O₃, to give M(IV) with 1 × maltolate, at a net charge of +2", "Exchange of hydroxide, oxide or water for L, with a charge of 0, to give Hf(IV) with 1 × L, at a net charge of +2", "Exchange of hydroxide, oxide or water for C₆H₆O₃, to give Hf(IV) with n × maltolate, at a net charge of +2", "Exchange of hydroxide, oxide or water for C₆H₆O₃, to give Hf(IV) with 1 × maltolate, at a net charge of q"], "method": {"solvent": "There are two models of the water, both inside a continuum. The fuller one gives each solute 12 explicit outer waters, beyond any that are bound to its centre. The other has no outer waters. The continuum has no hydrogen bonds, and hydrates small or highly charged ions too weakly, so without outer waters a reaction that neutralises charge is often too favourable by many powers of ten.", "structures": "The learned potential OrbMol-v2, with a cheap continuum and corrections from DFT, searched the number of bound waters, the donors, the protons' places, the shape and the conformation. The lowest forms were then relaxed in B3LYP-D4 by PySCF, in C-PCM water with SMD's radii, with def2-SVP on H to F, def2-TZVP on heavier atoms (less the main groups' f functions), and diffuse functions on N, chalcogens and halogens. They were ranked by their free energy in ωB97M-V, the main method, less 8 kJ/mol for each bound water, which is our estimate of its gain from outer waters. The lowest was given outer waters, as were any close second and any likely form with one or two more bound waters, which may last only among outer ones. The lowest of those was then taken, by that method and the potential's vibrations, or by DFT's own where those were in doubt. It's used in every method. The model with no outer waters uses the form from which that cluster was begun, which needn't be its own lowest. Except under its clusters, a species is described below as it is with no outer waters.", "outer_waters": "The learned potential searched about 250 arrangements of the outer waters on that form, and B3LYP-D4 relaxed the whole of the likeliest cluster in which the solute keeps its protons and ligands. Its vibrations are from one-sided differences of DFT's forces, less the potential's estimate of their anharmonic error. A solute X has the chemical potential of X(H₂O)₁₂, less that of (H₂O)₁₂ at a twelfth of the liquid's concentration. One minimum so stands for the liquid's many arrangements. Bound waters may come off as it relaxes, which leaves more than 12 outer ones, and those further ones are subtracted at water's own chemical potential. The solute's conformation isn't searched again among the waters, so it may keep an inner hydrogen bond that they would really open. A free ligand, or an ion with only water's ligands, usually has the mean of two or three independent searches. Any CCSD(T) value with outer waters is ωB97M-V's, plus what CCSD(T) changes in the reaction without them, in which each proton is for this counted as H₃O⁺ less H₂O. There is none if a species has another form among the waters.", "free_energies": "All methods share the terms for nuclear motion: a rigid rotor with B3LYP-D4's unscaled harmonic vibrations, from differences of its forces, with Grimme's free-rotor entropy for modes under about 100 cm⁻¹. Small imaginary wavenumbers, which waters' nearly free turns often give, count as real. The terms include the spin's multiplicity and the symmetry number, which for a complex and its clusters is that of its donors on the nearest ideal polyhedron, halved if it's chiral and its ligand isn't. A linear complex has the whole molecule's, if that is larger. Other forms, conformers and orbital degeneracy aren't counted. Solutes are at 1 mol/L, and water is the pure liquid.", "stand_ins": "So it searched again, with a closed-shell element standing in for the centre, for the outer waters of [Hf(OH)₂(H₂O)₆]²⁺, and for the outer waters of [Hf(C₆H₅O₃)(OH)(H₂O)₄]²⁺. DFT relaxed both results with the real element, and the second was taken if it was clearly lower or a new form.", "energies": "Final energies are single points by PySCF, in the def2-TZVPD basis with density fitting, in SMD's continuum of water at 25 °C, with SMD18's radii for Br and I and at least 2 Å for each metal. Elements past Kr have def2's scalar-relativistic core potentials, and there is no other relativity, no spin–orbit coupling and no counterpoise correction. The second continuum is C-PCM, with 1.2 times the van der Waals radii (1.32 Å for H, and at least 2.4 Å for metals) and no surface tensions. The values in a vacuum are on the same structures. There most ions with two or more negative charges don't bind their last electrons, which only the basis holds in.", "water": "With outer waters, a water molecule's chemical potential is the step from (H₂O)₁₂ to (H₂O)₁₃, by the means of about 16 searches of each. Without them, it's that of one molecule in the continuum, at 55.34 mol/L.", "properties": "Charges, spins and Wiberg's bond orders are of ωB97M-V's orbitals in SMD, in intrinsic atomic orbitals that are built on the free atoms' Hartree–Fock orbitals. The frontier levels are that calculation's too, where the lowest empty one is often a diffuse state, and the dipole is about the centre of mass.", "tests": "Of 464 species that were searched again with twice the starts, 13 came out over 14 kJ/mol lower with outer waters, which is 2.5 powers of ten in a constant, and 13 as much higher. The largest fall was 25 kJ/mol. Of 925 searches of outer waters on ions that had several, 1 ended over 25 kJ/mol above their middle one, or the lower of two. Such a stray is left out, but wouldn't be noticed in a complex with a ligand, which nearly always has only one. In 189 reactions with no outer waters, ωB97M-V/def2-QZVPPD was 2.9 kJ/mol from the main method on average (4.2% of their free energies' mean size). In 189 reactions with no outer waters, ωB97M-V by Psi4 was 0.9 kJ/mol from the main method on average (1.3% of their free energies' mean size).", "runs": "The runs below include those on rival forms, whose warnings needn't apply to the forms that are used."}, "results": [{"model": "with 12 outer waters", "equation": "[Hf(OH)₂(H₂O)₆]²⁺ + C₆H₆O₃ ⇌ [Hf(C₆H₅O₃)(OH)(H₂O)₄]²⁺ + 3 H₂O", "known_error": "We found too few measured constants of this sort to check it. As a rough guide, this is the check of our binding constants. Against 553 binding constants that were measured, or follow from measured constants, ωB97M-V's values with 12 outer waters were 2.5 powers of ten off on average (50% of their mean size), with a mean error of +1.8.", "scatter": "Independent searches of one solute's outer waters scatter by about 6 kJ/mol, which here is a standard deviation of about 1.4 in the value.", "log₁₀ K of exchange": {"ωB97M-V": 10.4, "PBE0-D3(BJ)": 14.0, "r²SCAN-D4": 11.2}, "agreement": "The 3 methods agree in sign, and span 3.6, or 35% of ωB97M-V's value. They share the structures and the model of the water, whose errors aren't in that spread."}, {"model": "with no outer waters", "equation": "[Hf(OH)₂(H₂O)₆]²⁺ + C₆H₆O₃ ⇌ [Hf(C₆H₅O₃)(OH)(H₂O)₄]²⁺ + 3 H₂O", "known_error": "We found too few measured constants of this sort to check it. As a rough guide, this is the check of our binding constants. Against 553 binding constants that were measured, or follow from measured constants, ωB97M-V's values with no outer waters were 9.3 powers of ten off on average (185% of their mean size), with a mean error of +9.3.", "log₁₀ K of exchange": {"ωB97M-V": 11.7, "PBE0-D3(BJ)": 13.2, "r²SCAN-D4": 11.3, "LC-ωPBE-D3(BJ)": 13.1}, "agreement": "The 4 methods agree in sign, and span 1.9, or 16% of ωB97M-V's value. They share the structures and the model of the water, whose errors aren't in that spread.", "in_another_continuum": {"ωB97M-V in C-PCM": 12.8}}], "free_energy's_parts_kJ_per_mol": {"ωB97M-V energy in a vacuum": -102.7, "ωB97M-V SMD solvation": 90.5, "B3LYP-D4 nuclear motion, with spin and symmetry": -54.2, "total with no outer waters": -66.5, "ωB97M-V change to the model with outer waters": 6.9, "total with 12 outer waters": -59.6}, "species": [{"species": "[Hf(OH)₂(H₂O)₆]²⁺", "spin": "singlet", "coordination_number": 8, "shape": "dodecahedral", "bonds_to_the_centre": [{"donor": "OH", "B3LYP-D4_lengths_Å": [2.014, 2.015], "ωB97M-V_bond_orders": [0.83, 0.83]}, {"donor": "H₂O", "B3LYP-D4_lengths_Å": [2.299, 2.301, 2.313, 2.314, 2.368, 2.37], "ωB97M-V_bond_orders": [0.34, 0.34, 0.34, 0.34, 0.3, 0.3]}], "ωB97M-V_charges_e": {"Hf": 1.75, "H₂O, on average": 0.2, "OH, on average": -0.47}, "most_positive_proton": {"on": "O", "ωB97M-V_charge_e": 0.444, "B3LYP-D4_bond_length_Å": 0.971}, "ωB97M-V_levels_eV": {"highest filled": -10.858, "lowest empty": 0.367}, "ωB97M-V_dipole_D": 13.22, "ωB97M-V_SMD_solvation_energy_kJ_per_mol": -984.5, "B3LYP-D4_zero_point_energy_kJ_per_mol": 460.3, "symmetry_number": 1.0, "searched": {"relaxations by the learned potential": 264, "constitutions ranked by DFT": 10, "forms that DFT began to relax": 6}, "other_forms": [{"form": "[Hf(OH)₂(H₂O)₅]²⁺", "spin": "singlet", "shape": "pentagonal bipyramidal", "donors": {"H₂O": 5, "OH": 2}, "free_energy_above_it_with_no_outer_waters_kJ_per_mol": {"ωB97M-V": -10.1, "PBE0-D3(BJ)": -17.0, "r²SCAN-D4": -9.5, "LC-ωPBE-D3(BJ)": -16.7}}, {"form": "[Hf(OH)₂(H₂O)₄]²⁺", "spin": "singlet", "shape": "octahedral", "donors": {"OH": 2, "H₂O": 4}, "free_energy_above_it_with_no_outer_waters_kJ_per_mol": {"ωB97M-V": -8.2, "PBE0-D3(BJ)": -18.9, "r²SCAN-D4": -3.6, "LC-ωPBE-D3(BJ)": -21.2}}], "forms_compared_with_outer_waters": {"about": "Each is from its own search, and as DFT left it. Their free energies are by ωB97M-V and the learned potential's vibrations, and are unsure by about 10 kJ/mol. ", "forms": [{"form": "[Hf(OH)₂(H₂O)₆]²⁺", "spin": "singlet", "shape": "dodecahedral", "donors": {"H₂O": 6, "OH": 2}, "free_energy_kJ_per_mol": 0}, {"form": "[Hf(OH)₂(H₂O)₅]²⁺", "spin": "singlet", "shape": "capped trigonal prismatic", "donors": {"H₂O": 5, "OH": 2}, "free_energy_kJ_per_mol": 2}]}, "its_clusters_with_outer_waters": [{"hydrogen_bonds_given_to_the_outer_waters": 8, "hydrogen_bonds_taken_from_them": 2, "ωB97M-V_charge_on_them_e": 0.48, "B3LYP-D4_bonds_to_the_centre_Å": {"OH": [2.056, 2.064], "H₂O": [2.227, 2.276, 2.305, 2.316, 2.347, 2.364]}, "ωB97M-V_chemical_potential_less_that_with_no_outer_waters_kJ_per_mol": -42.9}, {"hydrogen_bonds_given_to_the_outer_waters": 10, "hydrogen_bonds_taken_from_them": 3, "ωB97M-V_charge_on_them_e": 0.54, "B3LYP-D4_bonds_to_the_centre_Å": {"OH": [2.065, 2.069], "H₂O": [2.242, 2.246, 2.3, 2.319, 2.34, 2.371]}, "ωB97M-V_chemical_potential_less_that_with_no_outer_waters_kJ_per_mol": -46.0}]}, {"species": "C₆H₆O₃", "spin": "singlet", "the_ligands'_movable_protons_are_on": {"phenolic O": 1}, "most_positive_proton": {"on": "O", "ωB97M-V_charge_e": 0.414, "B3LYP-D4_bond_length_Å": 0.978}, "ωB97M-V_most_negative_donor's_charge_e": -0.65, "ωB97M-V_levels_eV": {"highest filled": -8.84, "lowest empty": 0.68}, "ωB97M-V_dipole_D": 6.13, "ωB97M-V_SMD_solvation_energy_kJ_per_mol": -30.5, "B3LYP-D4_zero_point_energy_kJ_per_mol": 293.5, "symmetry_number": 1, "searched": {"relaxations by the learned potential": 132, "constitutions ranked by DFT": 2, "forms that DFT began to relax": 2}, "its_clusters_with_outer_waters": [{"hydrogen_bonds_given_to_the_outer_waters": 1, "hydrogen_bonds_taken_from_them": 3, "ωB97M-V_charge_on_them_e": -0.08, "ωB97M-V_chemical_potential_less_that_with_no_outer_waters_kJ_per_mol": 12.6}, {"hydrogen_bonds_given_to_the_outer_waters": 1, "hydrogen_bonds_taken_from_them": 4, "ωB97M-V_charge_on_them_e": -0.12, "ωB97M-V_chemical_potential_less_that_with_no_outer_waters_kJ_per_mol": 14.4}, {"hydrogen_bonds_given_to_the_outer_waters": 1, "hydrogen_bonds_taken_from_them": 3, "ωB97M-V_charge_on_them_e": -0.07, "ωB97M-V_chemical_potential_less_that_with_no_outer_waters_kJ_per_mol": 21.1}]}, {"species": "[Hf(C₆H₅O₃)(OH)(H₂O)₄]²⁺", "spin": "singlet", "coordination_number": 7, "shape": "pentagonal bipyramidal", "opposite_each_other": ["H₂O and OH"], "bonds_to_the_centre": [{"donor": "phenolic O of C₆H₅O₃", "B3LYP-D4_lengths_Å": [2.109], "ωB97M-V_bond_orders": [0.6]}, {"donor": "carbonyl O of C₆H₅O₃", "B3LYP-D4_lengths_Å": [2.183], "ωB97M-V_bond_orders": [0.49]}, {"donor": "OH", "B3LYP-D4_lengths_Å": [1.928], "ωB97M-V_bond_orders": [1.05]}, {"donor": "H₂O", "B3LYP-D4_lengths_Å": [2.25, 2.257, 2.263, 2.301], "ωB97M-V_bond_orders": [0.38, 0.38, 0.34, 0.34]}], "ωB97M-V_charges_e": {"Hf": 1.75, "C₆H₅O₃": -0.28, "H₂O, on average": 0.22, "OH": -0.35}, "most_positive_proton": {"on": "O", "ωB97M-V_charge_e": 0.45, "B3LYP-D4_bond_length_Å": 0.972}, "ωB97M-V_levels_eV": {"highest filled": -8.937, "lowest empty": 0.12}, "ωB97M-V_dipole_D": 13.35, "ωB97M-V_SMD_solvation_energy_kJ_per_mol": -832.1, "B3LYP-D4_zero_point_energy_kJ_per_mol": 557.2, "symmetry_number": 0.5, "searched": {"relaxations by the learned potential": 176, "constitutions ranked by DFT": 32, "forms that DFT began to relax": 9}, "other_forms": [{"form": "[Hf(C₆H₅O₃)(OH)(H₂O)₅]²⁺", "spin": "singlet", "shape": "dodecahedral", "donors": {"carbonyl O of C₆H₅O₃": 1, "phenolic O of C₆H₅O₃": 1, "H₂O": 5, "OH": 1}, "free_energy_above_it_with_no_outer_waters_kJ_per_mol": {"ωB97M-V": 16.3, "PBE0-D3(BJ)": 23.3, "r²SCAN-D4": 15.6, "LC-ωPBE-D3(BJ)": 22.8}}], "B3LYP-D4_harmonic_wavenumbers_cm⁻¹": "27 44 74 77 85 101 112 119 126 146 152 167 176 177 182 200 215 223 226 238 247 254 282 293 304 311 339 344 346 360 363 381 498 526 537 542 556 559 576 601 608 623 647 753 767 843 866 943 967 1033 1069 1106 1220 1281 1303 1369 1394 1414 1419 1498 1542 1551 1559 1564 1569 1595 1652 3036 3108 3168 3232 3253 3735 3736 3737 3741 3812 3818 3818 3818 3904", "B3LYP-D4_atoms_Å": "Hf 0.000 0.000 0.000; C -3.701 -1.174 -3.375; C -3.430 -1.701 -2.015; O -4.297 -2.655 -1.600; C -4.208 -3.247 -0.410; C -3.229 -2.934 0.489; C -2.289 -1.943 0.117; O -1.305 -1.533 0.843; C -2.409 -1.322 -1.170; O -1.488 -0.406 -1.438; H -4.719 -0.755 -3.428; H -2.975 -0.393 -3.629; H -3.633 -1.985 -4.119; H -4.992 -3.988 -0.253; H -3.181 -3.435 1.455; O 0.439 1.197 -1.863; O -0.790 1.488 0.937; O 1.272 -1.581 -1.003; O 2.047 0.996 0.331; O 0.994 -0.939 1.786; H -0.057 0.944 -2.660; H 1.344 1.418 -2.137; H -1.022 2.282 1.427; H 1.440 -1.550 -1.960; H 2.071 -1.945 -0.585; H 2.811 0.680 -0.181; H 2.080 1.967 0.303; H 0.450 -1.450 2.408; H 1.643 -0.430 2.300", "forms_compared_with_outer_waters": {"about": "Each is from its own search, and as DFT left it. Their free energies are by ωB97M-V and the learned potential's vibrations, and are unsure by about 10 kJ/mol. ", "forms": [{"form": "[Hf(C₆H₅O₃)(OH)(H₂O)₄]²⁺", "spin": "singlet", "shape": "pentagonal bipyramidal", "donors": {"carbonyl O of C₆H₅O₃": 1, "phenolic O of C₆H₅O₃": 1, "H₂O": 4, "OH": 1}, "free_energy_kJ_per_mol": 0}, {"form": "[Hf(C₆H₅O₃)(OH)(H₂O)₅]²⁺", "spin": "singlet", "shape": "dodecahedral", "donors": {"carbonyl O of C₆H₅O₃": 1, "phenolic O of C₆H₅O₃": 1, "H₂O": 5, "OH": 1}, "free_energy_kJ_per_mol": 19}]}, "its_clusters_with_outer_waters": [{"hydrogen_bonds_given_to_the_outer_waters": 8, "hydrogen_bonds_taken_from_them": 3, "ωB97M-V_charge_on_them_e": 0.54, "B3LYP-D4_bonds_to_the_centre_Å": {"phenolic O of C₆H₅O₃": [2.158], "carbonyl O of C₆H₅O₃": [2.229], "OH": [2.012], "H₂O": [2.2, 2.2, 2.221, 2.231]}, "ωB97M-V_chemical_potential_less_that_with_no_outer_waters_kJ_per_mol": -48.6}], "the_first_cluster's_B3LYP-D4_atoms_Å": "Hf 0.000 0.000 0.000; C -4.288 -0.723 -2.835; C -3.752 -1.498 -1.688; O -4.519 -2.549 -1.316; C -4.199 -3.358 -0.306; C -3.070 -3.176 0.439; C -2.225 -2.091 0.102; O -1.136 -1.779 0.716; C -2.580 -1.254 -1.003; O -1.723 -0.276 -1.271; H -5.387 -0.706 -2.802; H -3.904 0.306 -2.810; H -3.980 -1.181 -3.790; H -4.933 -4.149 -0.155; H -2.836 -3.848 1.265; O 0.047 1.575 -1.580; O -0.865 1.281 1.288; O 1.105 -1.346 -1.345; O 1.934 1.073 0.204; O 1.121 -0.935 1.647; H -0.339 1.400 -2.471; H 0.831 2.167 -1.704; H -1.589 1.888 1.082; H 1.236 -1.113 -2.318; H 1.951 -1.780 -1.030; H 2.800 0.778 -0.197; H 2.031 2.006 0.523; H 0.792 -1.691 2.198; H 1.805 -0.436 2.173; O 2.260 3.474 1.350; H 1.654 3.244 2.105; H 1.964 4.328 1.003; O 6.358 1.443 0.319; H 6.824 2.163 -0.137; H 7.058 0.837 0.612; O 1.450 -0.674 -3.859; H 2.137 0.029 -3.789; H 0.607 -0.207 -4.036; O 0.722 2.341 3.264; H 0.099 1.943 2.606; H 1.394 1.641 3.409; O 3.449 -2.324 -0.575; H 3.868 -1.430 -0.637; H 3.444 -2.540 0.370; O 2.796 0.403 3.227; H 3.155 -0.080 3.986; H 3.524 0.999 2.902; O 4.192 0.262 -0.912; H 4.090 0.562 -1.846; H 5.004 0.688 -0.554; O 3.436 1.196 -3.381; H 3.021 2.014 -3.018; H 4.037 1.489 -4.082; O 4.567 2.240 2.345; H 3.897 2.810 1.912; H 5.195 1.980 1.637; O -1.068 0.532 -3.806; H -1.534 0.098 -3.056; H -1.753 0.934 -4.361; O 2.135 3.235 -2.063; H 1.896 4.059 -2.516; H 2.588 3.509 -1.249; O -0.009 -3.045 2.883; H -0.678 -2.823 2.200; H -0.435 -2.844 3.731"}], "run_times": ["a search by a learned potential (OrbMol-v2, with a cheap continuum), with single points by B3LYP-D4 in C-PCM water in PySCF, 3 runs (3 to 23 atoms): 18 to 233 s each on 8 vCPUs (AMD EPYC).", "relaxation of the likeliest forms by B3LYP-D4 in C-PCM water, in PySCF (23 atoms): 755 s on 8 vCPUs (AMD EPYC).", "a search by a learned potential (OrbMol-v2, with a cheap continuum), with single points and forces by B3LYP-D4 in C-PCM water in PySCF, 2 runs (26 to 38 atoms): 287 to 1,835 s each on 8 vCPUs (AMD EPYC, Intel Xeon).", "relaxation of the likeliest forms by B3LYP-D4 in C-PCM water, in PySCF, 2 runs (3 to 15 atoms): 17 to 198 s each on 4 vCPUs (AMD EPYC, Intel Xeon).", "vibrations by B3LYP-D4 in C-PCM water, in PySCF (3 atoms): 5 s on 4 vCPUs (AMD EPYC).", "def2-TZVPD single points in PySCF, in four functionals in SMD water, and in ωB97M-V also in C-PCM and a vacuum, 6 runs (3 to 23 atoms): 11 to 633 s each on 4 vCPUs (AMD EPYC, Intel Xeon).", "vibrations by B3LYP-D4 in C-PCM water, in PySCF, 5 runs (15 to 29 atoms): 159 to 1,463 s each on 16 vCPUs (AMD EPYC, Intel Xeon).", "a search of outer waters by a learned potential (OrbMol-v2, with a cheap continuum), 9 runs (51 to 68 atoms): 520 to 1,454 s each on 32 vCPUs (AMD EPYC, Intel Xeon).", "relaxation with outer waters by B3LYP-D4 in C-PCM water, in PySCF, 11 runs (51 to 59 atoms): 577 to 1,274 s each on 16 vCPUs (AMD EPYC, Intel Xeon).", "a search of outer waters by a learned potential (OrbMol-v2, with a cheap continuum), with a closed-shell stand-in for the centre, 6 runs (56 to 68 atoms): 1,150 to 2,500 s each on 32 vCPUs (AMD EPYC, Intel Xeon).", "def2-TZVPD single points in PySCF, in three functionals in SMD water, 5 runs (51 to 56 atoms): 1,116 to 1,669 s each on 16 vCPUs (AMD EPYC, Intel Xeon).", "def2-TZVPD single points in PySCF, in three functionals in SMD water, 4 runs (59 to 68 atoms): 909 to 2,993 s each on 32 vCPUs (AMD EPYC, Intel Xeon).", "vibrations with outer waters by B3LYP-D4 in C-PCM water, in PySCF, 16 runs (51 to 65 atoms): 1,224 to 4,930 s each on 32 vCPUs (AMD EPYC, Intel Xeon).", "relaxation of the likeliest forms by B3LYP-D4 in C-PCM water, in PySCF (35 atoms): 1,008 s on 16 vCPUs (AMD EPYC).", "def2-TZVPD single points in PySCF, in four functionals in SMD water, and in ωB97M-V also in C-PCM and a vacuum, 4 runs (29 to 35 atoms): 993 to 1,523 s each on 8 vCPUs (AMD EPYC, Intel Xeon).", "vibrations by B3LYP-D4 in C-PCM water, in PySCF (32 atoms): 1,011 s on 32 vCPUs (AMD EPYC).", "relaxation with outer waters by B3LYP-D4 in C-PCM water, in PySCF, 4 runs (65 to 68 atoms): 992 to 2,472 s each on 32 vCPUs (AMD EPYC)."]}